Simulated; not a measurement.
{"formula": "Sc2SbS", "space_group": "Pnma", "property": "pair of antisites", "of": {"defect": "Sb and Sc on each other's sites", "charge": 0}, "method": {"name": "r²SCAN supercell, relaxed in a fixed cell", "program": "dft", "known_error": "It wasn't checked against measurement; in our tests larger cells changed it by up to 0.52 eV, and may change it by more where the two atoms aren't neighbours or leave their sites."}, "notes": ["Two nearby atoms of unlike elements, from among Sb and Sc, were exchanged in a supercell of 64 atoms that repeats every 10.4 Å, and all atoms were relaxed in the fixed cell.", "An element's sites are numbered in the order in which the structure lists them.", "The values leave out spin–orbit coupling."], "structure": {"cell": {"a": 6.696, "b": 3.995, "c": 13.206}, "sites": [["Sc", "4c", 0.1611, 0.25, 0.2432], ["Sc", "4c", 0.2381, 0.25, 0.5052], ["Sb", "4c", 0.0932, 0.25, 0.8586], ["S", "4c", 0.4185, 0.25, 0.1033]], "relaxed_in": "r²SCAN", "starting_structure": "a calculated one from the Open Quantum Materials Database"}, "values": {"energy_to_exchange_two_nearby_atoms_eV": 8.55}, "ground_state": {"method": "r²SCAN", "program": "dft", "energy_above_hull_meV_per_atom": 0, "magnetic_order": "none"}, "notes_on_the_results": {"notes": ["The cheapest pair that stays exchanged is Sb–Sc2 (4.98 Å), whose exchange takes 8.55 eV.", "The mean distance to the atoms that were nearest to each site goes from 2.98 to 3.28 Å with Sc on Sb's site (7 Sc, which end at 2.91 to 3.72 Å) and from 2.59 to 3.40 Å with Sb on Sc2's site (3 S, which end at 3.25 to 3.51 Å). Those atoms are each site's nearest before the swap, and needn't be so afterwards. The distances that shorten by 0.4 Å or more, to under 3.6 Å, are 1 S–Sc from 3.86 to 2.60 Å, 1 Sb–Sc from 4.04 to 2.98 Å, 1 S–Sc from 3.86 to 2.76 Å, 1 Sb–Sc from 4.04 to 3.11 Å, 1 Sc–Sc from 3.99 to 3.57 Å, 1 Sb–Sc from 3.78 to 3.28 Å and 1 more, which may include new bonds. In all, 1 Sb and 1 Sc move by 1.0 to 1.1 Å.", "The exchanged atoms' moments: Sc +0.7 μB, against +0.0 on its own site. Each is counted in a sphere whose size follows the atom's shortest bond, so part of a change can come from that. It has a moment of 3.01 μB.", "A learned potential (PET-OMat) gave DFT its first guesses, and found no other low minimum by pushing the atoms around this pair, leaving aside any in which it goes back. Also relaxed: Sb–Sc2 (4.77 Å), 0.21 eV higher; Sb–Sc1 (5.10 Å), 0.38 eV higher; Sb–Sc1 (5.64 Å), 0.48 eV higher. That comparison is only on the relaxation's coarser k-points. Sb–Sc1 (2.95 Å), Sb–Sc2 (3.00 Å), Sb–Sc2 (2.98 Å), Sb–Sc1 (3.00 Å), Sb–Sc1 (5.54 Å) and Sb–Sc2 (4.68 Å) don't count, since on relaxing one of the two atoms goes back to its own site. But the exchange of Sb–Sc1 (5.54 Å) then leaves another defect, with an atom of Sc 2.5 Å from the nearest Sc site. That takes only about 3.7 eV, on the relaxation's k-points and with no further check, so the crystal may disorder more easily than its swap suggests."]}, "run_times": {"this_property": ["The learned potential PET-OMat, relaxations of a supercell with an antisite pair, 2 runs (64 atoms): 38 s (4 defect positions) and 63 s (6 defect positions) on 16 vCPUs (AMD EPYC).", "r²SCAN relaxation in a fixed cell, 20 runs (64 atoms, 16 k-points): from 90 s (spin-polarised, 6 steps) to 13 min (23 steps) on 16 vCPUs, summing to 98 min.", "r²SCAN single point, 18 runs (64 atoms, spin-polarised): from 71 s (16 k-points) to 20 min (108 k-points) on 16 vCPUs, summing to 75 min.", "r²SCAN single point, 2 runs (16 atoms): 20 s (64 k-points) and 70 s (432 k-points) on 4 vCPUs (Intel Xeon).", "Together these used 47 vCPU-hours.", "Its runs, timed or not, include those on the perfect crystal."]}}